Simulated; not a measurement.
{"formula": "Na2Tl2PtO6", "space_group": "C2/m", "property": "effective masses", "method": {"name": "r²SCAN without spin–orbit coupling or phonons, as the bare bands' conductivity masses, averaged over each edge's carriers at 300 K", "program": "The DFT code and BoltzTraP2 26.3.1", "known_error": "In our tests against HSE06 with spin–orbit coupling, r²SCAN's mean masses were 8% off for the electrons of 12 semiconductors and 13% off for the holes of nine, which were mostly too light."}, "notes": ["A carrier's mass is the harmonic mean over directions.", "The distance to the next band is the least at one k-point, among the states within 0.1 eV of the edge.", "Spin–orbit coupling on its heavy atoms can change the masses markedly.", "Coordinates of k are in the reciprocal axes of the conventional cell.", "The remaining notes are on the crystal's structure and ground state.", "In our tests on compounds of Rh, Ir, Pd, Pt or Au with oxygen or a halogen, the gap in r²SCAN was typically 30 to 50% narrower than HSE06's, which may itself be too wide."], "caution": "Some of these results are doubtful; see the notes after them.", "structure": {"cell": {"a": 5.813, "b": 9.8, "c": 5.725, "beta": 108.23}, "sites": [["Na", "4g", 0, 0.1591, 0], ["Tl", "4h", 0, 0.3363, 0.5], ["Pt", "2c", 0, 0, 0.5], ["O", "4i", 0.2274, 0, 0.2991], ["O", "8j", 0.2058, 0.1511, 0.703]], "relaxed_in": "r²SCAN", "starting_structure": "a calculated one from the Alexandria database"}, "values": {"electron_mass_mₑ": 0.57, "electron_masses_by_direction_mₑ": {"at 13° from the normal to the ab plane": 0.53, "at 13° from a": 0.58, "along b": 0.61}, "electron_density_of_states_mass_mₑ": 0.56, "effective_density_of_conduction_states_at_300_K_per_cm3": 1.1e+19, "conduction_bottom_at": "Γ", "distance_to_the_next_conduction_band_eV": 1.9, "hole_mass_mₑ": 2.6, "hole_masses_by_direction_mₑ": {"along b": 1.5, "at 2° from a": 2.5, "at 2° from the normal to the ab plane": 12}, "hole_density_of_states_mass_mₑ": 8.7, "effective_density_of_valence_states_at_300_K_per_cm3": 6.4e+20, "valence_top_at": "zone-boundary point k = (0.5, 0.5, 0)", "distance_to_the_next_valence_band_eV": 0.0}, "ground_state": {"method": "r²SCAN", "program": "dft", "energy_above_hull_meV_per_atom": 35, "magnetic_order": "none"}, "notes_on_the_results": {"notes": ["HSE06 puts the valence top at zone-boundary point k = (0.5, 0.5, −0.5), so the holes' masses may differ from these."]}, "run_times": {"this_property": ["r²SCAN single point with band energies (11 atoms, 63 k-points, bands at 107 k-points): 21 s on 4 vCPUs (Intel Xeon).", "r²SCAN single point with band energies, 4 runs (11 atoms, 63 k-points): from 11 s (bands at 298 k-points) to 14 s (bands at 320 k-points) on 16 vCPUs (Intel Xeon), summing to 49 s.", "BoltzTraP2, band interpolation and Boltzmann transport (11 atoms, 3 bands, 630 irreducible k-points): 9 s on 4 vCPUs (AMD EPYC).", "Together these used 15 vCPU-minutes."]}}